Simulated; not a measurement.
{"formula": "CoV3S8", "space_group": "P6_3mc", "property": "electric field gradients and quadrupole couplings", "method": {"name": "r²SCAN", "program": "dft", "known_error": "In our tests on 74 crystals, none a known magnet or with a U, 83 quadrupole couplings lay typically 10% from the measured ones, but small ones can be far off, and in four salts with nearly degenerate d orbitals Fe's Mössbauer splittings were mostly 1.6 to 3 times too large."}, "notes": ["The gradients are for atoms at rest. Vzz is the tensor's principal value of largest size. A coupling is the size of eQVzz/h, for the isotope's tabulated quadrupole moment Q (Stone, IAEA, INDC(NDS)-0833, 2021). A site's number counts its element's sites in the structure's order.", "The gradients are those of the magnetic state, whose order, uneven filling of the orbitals or slight distortion can give a site a gradient or an asymmetry that the structure's symmetry forbids. Where it makes a site's atoms differ, the largest is given. An NQR line leaves out the hyperfine field of that order, which would split it.", "The remaining notes are on the crystal's structure and ground state.", "Without a U, r²SCAN can turn an insulating sulfide or selenide with moments into a metal, as r²SCAN did GaV₄S₈ in our tests, though most such metals had no gap in HSE06 either.", "r²SCAN can give a metal moments that are too large, or that the real one lacks, and can choose the wrong order."], "caution": "Some of these results are doubtful; see the notes after them.", "structure": {"cell": {"a": 6.613, "c": 10.984}, "sites": [["Co", "2b", "1/3", "2/3", 0], ["V", "6c", 0.1595, 0.8405, 0.2702], ["S", "2a", 0, 0, 0.1373], ["S", "2b", "1/3", "2/3", 0.3912], ["S", "6c", 0.1731, 0.8269, 0.8824], ["S", "6c", 0.4823, 0.5177, 0.1315]], "relaxed_in": "r²SCAN", "starting_structure": "a calculated one from the Alexandria database"}, "values": {"sites": {"Co": {"Vzz_1e21_V_per_m2": 0.03}, "V": {"Vzz_1e21_V_per_m2": -1.49, "asymmetry": 0.41, "Vzz_axis": "along c", "isotope": "51V", "quadrupole_coupling_size_MHz": 1.87, "highest_NQR_line_MHz": 0.394}, "S1": {"Vzz_1e21_V_per_m2": -2.91, "asymmetry": 0.0, "isotope": "33S", "quadrupole_coupling_size_MHz": 4.88, "highest_NQR_line_MHz": 2.44}, "S2": {"Vzz_1e21_V_per_m2": -3.59, "asymmetry": 0.0, "isotope": "33S", "quadrupole_coupling_size_MHz": 6.02, "highest_NQR_line_MHz": 3.01}, "S3": {"Vzz_1e21_V_per_m2": -1.75, "asymmetry": 0.87, "isotope": "33S", "quadrupole_coupling_size_MHz": 2.94, "highest_NQR_line_MHz": 1.65}, "S4": {"Vzz_1e21_V_per_m2": 5.12, "asymmetry": 0.31, "isotope": "33S", "quadrupole_coupling_size_MHz": 8.59, "highest_NQR_line_MHz": 4.37}}}, "ground_state": {"method": "r²SCAN", "program": "dft", "energy_above_hull_meV_per_atom": 93, "magnetic_order": "ferromagnetic", "kind_of_order_is_decided_in_this_method": false}, "notes_on_the_results": {"notes": ["By Löwdin's projections, V's d orbitals hold 3.72 electrons, and dxy + dx²−y² − (dxz + dyz)/2 − dz² is −0.01, with z along the axis of Vzz. These counts move charge from anions to cations, so they compare only between sites with like neighbours, and to about 0.03 electron. A positive imbalance makes Vzz more positive, but uneven p orbitals, which aren't counted, often outweigh it.", "At Co, S1, S2, S3 and S4, a coarser mesh of k-points may change the gradient by up to a quarter, or by 0.04 × 10²¹ V/m² where it is small.", "At Co the asymmetry comes out as 0.00, and 59Co's coupling and highest NQR line as 0.265 and 0.057 MHz. Only Vzz is given as a value, and it shows only that the gradient is near zero, since in a metal so small a one may be mostly the k-mesh's noise.", "Where the asymmetry is near 1, Vzz's sign and axis say little.", "The remaining notes are on the crystal's structure and ground state.", "The magnetic order is undecided, since the lowest states are too close to rank with confidence."]}, "run_times": {"this_property": ["r²SCAN single point with electric field gradients, 2 runs (24 atoms, spin-polarised): 34 s (320 k-points) and 2.1 min (600 k-points) on 16 vCPUs.", "r²SCAN single point (24 atoms, 320 k-points, spin-polarised): 48 s on 16 vCPUs (AMD EPYC).", "Together these used 56 vCPU-minutes."]}}